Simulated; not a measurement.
{"formula": "Ti2SeS3", "space_group": "R-3m", "property": "relaxed structure and formation energy", "method": {"name": "r²SCAN+rVV10", "program": "dft", "known_error": "On layered crystals in our tests, it missed measured formation enthalpies by 0.08 eV per atom and volumes by 1.9% on average. Its competing phases and elements may have used any of our builds. Put on one zero, their energies agreed within 0.13 meV per atom in nine of ten, but about one magnetic run in fifty ended in another state."}, "notes": ["A learned potential took the relaxation's first steps, and DFT finished it. No distortion of lower symmetry was looked for, except any that an order of spins or orbitals brings, so the crystal may be unstable against one.", "The hull is built from a list of measured and predicted phases of these elements, in the same method. Most of those were relaxed by a learned potential and then loosely by DFT, which in a few left the potential's cell as it was.", "In our tests the cohesive energies of 22 transition metals missed by 0.4 eV per atom on average, and a compound carries its elements' errors in proportion.", "A label such as Ti1 counts that element's sites, in the structure's order.", "The formation energy is relative to ω-Ti (lower in r²SCAN+rVV10 than its usual form), trigonal Se and orthorhombic S₈.", "Our list of phases has no other structure of this formula, so none was compared."], "caution": "Some of these results are doubtful; see the notes after them.", "structure": {"cell": {"a": 6.878, "c": 18.139}, "sites": [["Ti", "3a", 0, 0, 0], ["Ti", "9e", 0.5, 0, 0], ["Se", "6c", 0, 0, 0.2459], ["S", "18h", 0.1662, 0.8338, 0.5902]], "relaxed_in": "r²SCAN+rVV10", "before_relaxation": {"source": "a calculated one from the Alexandria database", "space_group": "R-3m", "cell": {"a": 6.868, "c": 20.035}, "sites": [["Ti", "3a", 0, 0, 0], ["Ti", "9e", 0.5, 0, 0], ["Se", "6c", 0, 0, 0.2525], ["S", "18h", 0.1663, 0.8337, 0.5965]]}}, "values": {"formation_energy_eV_per_atom": -1.451, "energy_above_hull_meV_per_atom": 14, "cohesive_energy_eV_per_atom": 5.08, "band_gap_eV": 0.0, "states_at_fermi_level_per_eV_per_atom": 0.07, "unenhanced_sommerfeld_coefficient_mJ_per_K2_per_mol_of_atoms": 0.16, "density_g_per_cm3": 3.63, "volume_Å3_per_atom": 20.64, "magnetic_order": "none", "dimensions_of_bonding": 2, "is_polar": false, "nearest_neighbours_Å": {"Ti–S": 2.42, "Ti–Se": 2.54}, "neighbours": {"Ti1": "6 S at 2.43 Å [TiS₆ octahedron]", "Ti2": "4 S at 2.42 Å and 2 Se at 2.54 Å [TiS₄Se₂ octahedron]", "Se": "3 Ti at 2.54 Å", "S": "3 Ti (2 at 2.42 and 1 at 2.43 Å)"}, "shortest_distances_of_other_pairs_Å": {"Ti–Ti": 3.44}, "lowest_mixture_of_other_formulas": [{"formula": "TiS2", "space_group": "P-3m1", "share_of_atoms": 0.5, "formation_energy_eV_per_atom": -1.515, "structure_is_from": "the Materials Project"}, {"formula": "TiSeS", "space_group": "P3m1", "share_of_atoms": 0.5, "formation_energy_eV_per_atom": -1.413, "structure_is_from": "the Materials Project"}], "energy_above_that_mixture_meV_per_atom": 14}, "notes_on_the_results": {"notes": ["The states at the Fermi level are averaged over about 0.1 eV. Its bands overlap so little that this average may be what gives it most of them, so they and the Sommerfeld coefficient are only rough.", "Through its 6 S, Ti1 shares edges with 6 Ti. Through its 2 Se and 4 S, Ti2 shares edges with 6 Ti.", "The strongest bonds, judged by their lengths, form layers, and the shortest contact between those is Se–S at 3.66 Å.", "No lower state came from starting with parallel spins.", "It has no gap, as the valence and conduction bands overlap, by at least 0.08 eV.", "Its bands, in r²SCAN+rVV10, touch or overlap only slightly, and that functional can close a real gap."]}, "run_times": {"relaxation_and_ground_state": ["The learned potential PET-MAD, first guess at the structure, which DFT may not use (12 atoms): 12 s on 4 vCPUs (AMD EPYC).", "r²SCAN+rVV10 single point, 4 runs (12 atoms): from 10 s (5×5×5 k-mesh, light settings) to 15 s (5×5×5 k-mesh, spin-polarised, light settings) on 4 vCPUs (AMD EPYC), summing to 51 s.", "r²SCAN+rVV10 relaxation, 2 runs (12 atoms): 10 s (7×7×7 k-mesh, 2 steps) and 15 s (196 k-points, 7 steps) on 16 vCPUs (AMD EPYC).", "r²SCAN+rVV10 single point with band energies, 2 runs (12 atoms, 6×6×6 k-mesh): 10 s (bands at 111 k-points) and 13 s (bands at 361 k-points) on 16 vCPUs (AMD EPYC).", "r²SCAN+rVV10 single point with band energies (12 atoms, 6×6×6 k-mesh, bands at 14 k-points): 11 s on 4 vCPUs (AMD EPYC).", "Together these used 18 vCPU-minutes."]}}